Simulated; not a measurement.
{"formula": "GdBiO2S", "space_group": "P3m1", "property": "magnetic ground state among collinear orders", "method": {"name": "r²SCAN", "program": "dft", "known_error": "On compounds whose moments are Gd's in our tests, it told rightly whether a magnet has a net moment or is an antiferromagnet in 74 of 88, and gave a net moment to 14 of the 68 antiferromagnets. Its competing phases and elements may have used any of our builds. Put on one zero, their energies agreed within 0.13 meV per atom in nine of ten, but about one magnetic run in fifty ended in another state."}, "notes": ["The moments are spins alone, and a site's is that within a sphere whose radius is about 0.4 of its atom's shortest bond.", "The values with spin–orbit coupling rest on a further run, with no atom moved and the spins started along c. All the others leave it out.", "Without spin–orbit coupling, the gap in r²SCAN of a compound of Pb, Bi or Po can be far wider than the real one, as it is in PbTe and Bi₂Te₃.", "With spin–orbit coupling a gap in r²SCAN is usually too narrow, so it needn't be nearer the real one than the gap without.", "The nearest spins form triangles, whose three spins can't all be opposed. So a non-collinear order, which this search leaves out, may be lower."], "caution": "Some of these results are doubtful; see the notes after them.", "structure": {"cell": {"a": 3.899, "c": 6.771}, "sites": [["Gd", "1a", 0, 0, 0], ["Bi", "1b", "1/3", "2/3", 0.4386], ["O", "1a", 0, 0, 0.3411], ["O", "1b", "1/3", "2/3", 0.0927], ["S", "1c", "2/3", "1/3", 0.7303]], "relaxed_in": "r²SCAN", "starting_structure": "a calculated one from the Open Quantum Materials Database"}, "values": {"magnetic_order": "antiferromagnetic", "kind_of_order_is_decided_in_this_method": true, "net_moment_μB_per_formula_unit": 0.0, "site_moments_μB": {"Gd": [6.87, -6.87]}, "with_spin_orbit": {"sizes_of_spin_moments_μB": {"Gd": 6.84}}, "without_it_on_the_same_k_points": {"sizes_of_spin_moments_μB": {"Gd": 6.87}}, "list_of_orders": [{"order": "the ground state's order (spins opposed in 2/3 of the Gd–Gd pairs at 3.90 Å, 2/3 at 6.75 Å and all at 6.77 Å)", "energy_meV_per_magnetic_atom": -2.3}, {"order": "spins opposed in 2/3 of the Gd–Gd pairs at 3.90 Å, 2/3 at 6.75 Å and none at 6.77 Å", "energy_meV_per_magnetic_atom": -2.3}, {"order": "spins opposed in 2/3 of the Gd–Gd pairs at 3.90 Å, 1/3 at 6.75 Å and none at 6.77 Å", "energy_meV_per_magnetic_atom": -2.3}, {"order": "spins opposed in 2/3 of the Gd–Gd pairs at 3.90 Å, 1/3 at 6.75 Å and all at 6.77 Å", "energy_meV_per_magnetic_atom": -2.2}, {"order": "parallel spins", "energy_meV_per_magnetic_atom": 0}]}, "ground_state": {"method": "r²SCAN", "program": "dft", "energy_above_hull_meV_per_atom": 32}, "notes_on_the_results": {"notes": ["By their coarse meshes of k-points, the list's energies can be several meV off.", "Spins are opposed in 2/3 of the Gd–Gd pairs at 3.90 Å. The spins form alternating (011) layers, 3.0 Å apart.", "This is the lowest state found from six collinear starts. The list's distances and energies, per Gd, are from rougher runs with fewer k-points, on the structure relaxed from parallel spins. With the two compared states relaxed and with the full k-points, this state lies 2.3 meV per Gd below parallel spins. The list leaves out further states, from +0.1 up."]}}